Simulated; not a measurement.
{"material": "amorphous SiO₂/largely crystalline HfO₂ with an oxide layer of 75% Gd and 25% Th", "family": "dipole layers between amorphous silica and largely crystalline hafnia", "design": {"dopant": "Gd", "codopant": "Th", "share": 25}, "added_cations_1e14_per_cm2": {"Gd": 5.44, "Th": 1.81}, "method": "Learned potentials made this structure. NEP89 quenched the two films, and PET-MAD relaxed them, and then, with every mass set to 25 u, melted the middle of the stack at 5000 K, held it at 3200 K for 4.5 ps, cooled it to 1400 K in 9 ps and then to 100 K, and relaxed it. r²SCAN in VASP at 420 eV (PAW, Γ point, dipole correction) then relaxed it for up to 12 steps, towards 0.12 eV/Å. Atoms tagged 0 stayed where the potentials put them, and those tagged 2 moved as one body. A threshold shift is the vacuum step of a blank, which is the same stack with a layer of HfO₂, less this stack's. The learned potential is poor for open 4f shells, so it melted Y in place of Gd, and only the DFT relaxation tells the two apart. There Gd is trivalent, with its 4f electrons held in the core, so their levels are left out of the gap. Our DFT code has no PAW file of Eu, Gd or Yb with 4f in the core, so VASP calculated these cells. The undoped ones are our DFT code's.", "check_against_measurements": "This method missed its check: for six elements, differences between mean shifts were 0.32 V off, where 0.25 was allowed and predicting no change gives 0.44. That supports a large change's direction, and not its size. The other quantities are unchecked. Measured with Gd alone, in other stacks: about −0.35 V from a cap of unknown dose, though +0.11 V without the gate's silicon overlayer (Caraveo-Frescas et al., Applied Physics Letters, 2012). No measured shift was compared for Th.", "limits": "There is no silicon channel, gate metal or fixed charge, and the layer was put at the interface by hand. The potentials have no explicit long-range electrostatics. PET-MAD's energies favour large dipoles more than r²SCAN's do, so it probably exaggerates differences between layers. The slab's free faces can set its gap. The melt's height is fixed by an assumed volume for each oxide, which the added thickness mostly repeats.", "note": "This is one small glass. Its step scatters from glass to glass by 0.6 to 1.2 V, depending on the layer, so only the mean of many is a prediction. A state's shares are of its weight inside VASP's PAW spheres, and another division would give other shares.", "zero_of_the_shifts": "The blank only adds HfO₂ to HfO₂, which should shift nothing, yet its vacuum step lies 0.26 ± 0.05 V from that of the stack with no layer, for an unknown cause. So the zero of these shifts is unsure by about that much, and those from the blank were mostly more negative than the measured ones.", "threshold_shift_of_all_cells_V": {"mean": -0.355, "standard_error": 0.073, "cells": 128, "mean_from_the_stack_with_no_layer": -0.09}, "r2SCAN": {"vacuum_step_hafnia_less_silica_eV": -1.74, "slab_gap_eV": 4.011, "highest_filled_state_shares": {"O": 0.9, "Si": 0.0, "Hf": 0.03, "Th": 0.01, "Gd": 0.06}, "lowest_empty_state_shares": {"O": 0.14, "Si": 0.0, "Hf": 0.85, "Th": 0.0, "Gd": 0.01}, "threshold_shift_V": 0.147, "largest_force_left_eV_per_angstrom": 0.711, "dopants": {"Gd": {"effective_coordination_number": 4.99, "oxygen_bond_angstrom": 2.294, "share_of_its_oxygens_on_Si": 0.46, "share_of_its_oxygens_on_Hf": 0.38}, "Th": {"effective_coordination_number": 5.39, "oxygen_bond_angstrom": 2.347, "share_of_its_oxygens_on_Si": 0.62, "share_of_its_oxygens_on_Hf": 0.38}}, "Si_O_Si_bridges": 41, "oxygens_on_one_Si": 14, "O_O_bonds": 0}, "structure_from_the_learned_potentials": {"cell_angstrom": [10.5, 10.5, 29.0], "elements": "O O O Si O Si O Si O O O Si Si O Si O Si O O Si O O O Si Si O O O Si Si O Si O Si O Si O Si O Si O O Si O Si O O O O Si O O O O O O O O O O Si O Si O Si O O O O O Si O O O O O Hf O Hf Hf Hf Hf O O O O Hf O O Hf O O Hf O O Hf O O Hf O O O Hf O O O O Hf O Hf Hf O O O Hf O Hf O Hf O Hf O O Hf O O O O O O O O O O Hf Hf O Hf O Hf O O Hf O Th Gd O O Gd O O Gd O O Gd O O Gd O Th O Gd O O O", "tags": "000101100101110000010110110111000110101010011011010010101100001101010001111121112211212122222212221121112121221222111212111222212112112122122112111111111111111111111", "positions_angstrom": [[5.747, 2.725, 7.459], [1.735, 3.892, 5.491], [0.318, 4.396, 7.637], [6.264, 3.099, 8.974], [6.294, 5.914, 7.319], [4.663, 4.732, 11.208], [1.113, 3.824, 9.925], [0.259, 4.372, 6.01], [9.318, 0.576, 5.229], [5.542, 9.692, 16.667], [5.131, 6.697, 5.223], [10.019, 7.249, 10.864], [0.636, 5.092, 9.061], [0.676, 3.895, 12.545], [8.843, 1.992, 5.889], [10.344, 5.91, 5.606], [7.461, 5.685, 8.421], [9.013, 8.357, 5.869], [1.593, 8.544, 7.593], [6.046, 7.349, 10.625], [6.5, 4.325, 5.268], [5.628, 8.676, 9.717], [9.877, 10.264, 12.424], [5.953, 2.95, 5.87], [1.796, 7.823, 9.052], [6.6, 7.729, 12.065], [3.918, 0.04, 8.456], [9.984, 5.874, 9.957], [0.054, 7.682, 16.398], [4.318, 8.957, 8.81], [9.634, 3.344, 5.399], [9.035, 6.769, 6.071], [1.346, 0.962, 8.261], [1.736, 3.474, 11.374], [4.788, 6.298, 10.797], [6.416, 5.857, 5.69], [0.775, 8.084, 10.262], [2.049, 9.017, 6.11], [6.838, 1.866, 9.831], [10.226, 0.905, 8.292], [9.884, 6.947, 12.449], [4.352, 7.884, 7.562], [3.193, 3.701, 6.219], [1.793, 6.216, 8.805], [7.729, 6.47, 15.773], [0.735, 9.336, 5.253], [3.104, 8.452, 9.736], [4.65, 6.995, 14.996], [9.304, 1.963, 7.458], [7.083, 1.465, 11.391], [8.743, 6.346, 7.643], [9.842, 10.011, 7.565], [9.418, 6.384, 16.161], [4.4, 3.028, 5.306], [7.153, 6.506, 9.762], [3.531, 5.275, 6.7], [5.172, 3.83, 9.939], [1.934, 1.898, 11.633], [7.236, 1.981, 5.554], [2.794, 10.474, 6.218], [9.833, 9.723, 5.965], [7.792, 6.409, 5.115], [9.201, 10.128, 10.958], [7.623, 10.435, 11.288], [3.943, 6.858, 6.326], [9.77, 0.663, 9.844], [7.516, 4.09, 8.738], [8.952, 8.513, 10.661], [2.828, 7.73, 5.512], [3.059, 2.506, 7.341], [2.815, 0.906, 7.57], [5.728, 1.512, 12.255], [0.44, 2.728, 18.144], [8.794, 0.82, 18.718], [8.152, 2.293, 12.331], [9.237, 7.955, 20.289], [0.406, 5.596, 23.454], [4.649, 2.153, 14.536], [2.143, 3.955, 18.342], [0.116, 1.551, 19.683], [2.158, 8.26, 22.349], [7.405, 5.597, 23.454], [3.489, 2.383, 17.891], [0.682, 7.601, 17.944], [7.407, 6.849, 21.871], [5.553, 8.052, 20.264], [9.156, 8.26, 22.352], [5.568, 2.947, 20.154], [7.404, 4.125, 22.066], [5.653, 3.009, 22.356], [0.405, 9.375, 22.067], [9.154, 4.449, 23.881], [7.407, 0.344, 23.46], [7.404, 1.598, 21.879], [3.936, 7.838, 18.14], [0.406, 0.343, 23.461], [5.66, 9.697, 23.882], [2.156, 4.446, 23.884], [4.719, 5.15, 14.497], [3.624, 10.25, 19.312], [7.408, 9.378, 22.063], [3.922, 5.004, 18.301], [7.582, 6.957, 19.559], [9.817, 3.496, 15.031], [5.651, 1.641, 23.833], [7.102, 6.072, 17.277], [2.154, 6.889, 23.822], [0.298, 6.691, 19.783], [5.656, 6.892, 23.824], [3.904, 5.596, 23.452], [5.882, 4.54, 17.926], [3.902, 4.123, 22.064], [9.154, 9.695, 23.885], [9.157, 1.639, 23.833], [2.117, 9.121, 18.507], [9.214, 5.671, 19.074], [5.415, 9.29, 18.676], [2.153, 1.636, 23.835], [4.101, 8.742, 15.676], [5.653, 4.451, 23.878], [4.026, 1.657, 19.723], [5.921, 5.712, 19.621], [7.578, 7.97, 15.187], [2.154, 3.006, 22.359], [0.405, 6.848, 21.869], [3.906, 6.849, 21.869], [2.158, 9.694, 23.88], [9.144, 2.856, 20.317], [9.158, 6.89, 23.826], [7.423, 3.251, 18.049], [2.18, 7.906, 20.194], [0.405, 1.596, 21.877], [1.919, 5.409, 19.749], [2.842, 4.74, 14.443], [9.154, 3.008, 22.358], [3.918, 6.517, 19.72], [3.903, 1.597, 21.877], [5.658, 8.26, 22.35], [1.176, 7.322, 15.316], [3.908, 0.344, 23.46], [3.91, 9.376, 22.066], [2.163, 2.587, 20.149], [7.436, 1.982, 19.644], [0.406, 4.123, 22.067], [6.826, 2.686, 14.269], [3.203, 1.302, 15.924], [5.961, 0.648, 19.171], [3.119, 4.323, 11.479], [8.06, 10.057, 16.842], [1.819, 1.52, 14.374], [3.884, 9.986, 14.245], [3.63, 1.139, 12.866], [0.824, 10.327, 19.21], [1.114, 4.793, 16.86], [9.492, 4.09, 17.216], [9.85, 9.098, 16.257], [7.787, 1.106, 15.289], [10.486, 1.859, 13.342], [7.317, 8.555, 18.39], [0.743, 5.23, 14.461], [5.404, 4.501, 12.657], [8.265, 8.406, 13.092], [7.353, 5.284, 14.754], [5.403, 4.117, 16.047], [2.616, 9.747, 16.669]]}, "structure_after_r2SCAN": {"cell_angstrom": [10.5, 10.5, 29.0], "elements": "O O O Si O Si O Si O O O Si Si O Si O Si O O Si O O O Si Si O O O Si Si O Si O Si O Si O Si O Si O O Si O Si O O O O Si O O O O O O O O O O Si O Si O Si O O O O O Si O O O O O Hf O Hf Hf Hf Hf O O O O Hf O O Hf O O Hf O O Hf O O Hf O O O Hf O O O O Hf O Hf Hf O O O Hf O Hf O Hf O Hf O O Hf O O O O O O O O O O Hf Hf O Hf O Hf O O Hf O Th Gd O O Gd O O Gd O O Gd O O Gd O Th O Gd O O O", "tags": "000101100101110000010110110111000110101010011011010010101100001101010001111121112211212122222212221121112121221222111212111222212112112122122112111111111111111111111", "positions_angstrom": [[5.747, 2.725, 7.459], [1.735, 3.892, 5.491], [0.318, 4.396, 7.637], [6.27, 3.09, 8.939], [6.294, 5.914, 7.319], [4.582, 4.681, 11.111], [1.009, 3.765, 9.839], [0.259, 4.372, 6.01], [9.318, 0.576, 5.229], [4.547, 9.871, 16.224], [5.131, 6.697, 5.223], [9.979, 7.257, 10.856], [0.598, 5.094, 9.053], [0.582, 3.814, 12.398], [8.843, 1.992, 5.889], [10.344, 5.91, 5.606], [7.461, 5.685, 8.421], [9.013, 8.357, 5.869], [1.593, 8.544, 7.593], [6.031, 7.328, 10.637], [6.5, 4.325, 5.268], [5.603, 8.655, 9.734], [9.84, 10.234, 12.351], [5.953, 2.95, 5.87], [1.772, 7.822, 9.057], [6.582, 7.73, 12.072], [3.918, 0.04, 8.456], [9.955, 5.873, 9.965], [-0.229, 7.805, 15.905], [4.314, 8.954, 8.807], [9.634, 3.344, 5.399], [9.035, 6.769, 6.071], [1.346, 0.962, 8.261], [1.666, 3.389, 11.25], [4.766, 6.264, 10.772], [6.416, 5.857, 5.69], [0.759, 8.078, 10.278], [2.049, 9.017, 6.11], [6.832, 1.782, 9.674], [10.226, 0.905, 8.292], [9.849, 6.976, 12.454], [4.352, 7.884, 7.562], [3.193, 3.701, 6.219], [1.766, 6.213, 8.82], [7.328, 6.564, 15.542], [0.735, 9.336, 5.253], [3.09, 8.445, 9.72], [4.353, 7.043, 14.968], [9.304, 1.963, 7.458], [7.014, 1.418, 11.239], [8.743, 6.346, 7.643], [9.842, 10.011, 7.565], [9.11, 6.525, 15.658], [4.4, 3.028, 5.306], [7.138, 6.493, 9.765], [3.531, 5.275, 6.7], [5.152, 3.792, 9.874], [1.855, 1.815, 11.437], [7.236, 1.981, 5.554], [2.794, 10.474, 6.218], [9.833, 9.723, 5.965], [7.792, 6.409, 5.115], [9.165, 10.1, 10.887], [7.585, 10.397, 11.241], [3.943, 6.858, 6.326], [9.736, 0.672, 9.825], [7.516, 4.09, 8.738], [8.92, 8.498, 10.582], [2.828, 7.73, 5.512], [3.059, 2.506, 7.341], [2.815, 0.906, 7.57], [5.628, 1.514, 12.04], [0.01, 2.882, 17.734], [8.352, 0.892, 18.299], [8.04, 2.327, 12.134], [8.699, 8.11, 19.827], [-0.105, 5.742, 22.991], [4.662, 1.811, 14.41], [1.694, 4.125, 17.948], [-0.341, 1.731, 19.266], [1.646, 8.406, 21.887], [6.894, 5.743, 22.991], [3.147, 2.644, 17.572], [0.087, 7.842, 17.532], [6.896, 6.995, 21.408], [4.982, 8.22, 19.8], [8.644, 8.406, 21.89], [5.12, 3.137, 19.629], [6.893, 4.271, 21.604], [5.142, 3.155, 21.894], [-0.106, 9.521, 21.604], [8.643, 4.595, 23.419], [6.896, 0.49, 22.997], [6.892, 1.744, 21.416], [3.329, 7.991, 17.722], [-0.106, 0.489, 22.998], [5.149, 9.843, 23.419], [1.644, 4.593, 23.421], [4.537, 5.27, 14.321], [3.095, 10.483, 18.717], [6.897, 9.524, 21.6], [3.446, 5.195, 17.92], [7.086, 7.07, 19.07], [9.388, 3.557, 14.708], [5.139, 1.787, 23.37], [6.834, 6.033, 17.054], [1.643, 7.035, 23.359], [-0.208, 6.86, 19.355], [5.144, 7.038, 23.361], [3.393, 5.742, 22.99], [5.377, 4.499, 17.727], [3.391, 4.269, 21.601], [8.642, 9.841, 23.422], [8.646, 1.785, 23.37], [1.572, 9.304, 18.121], [8.772, 5.791, 18.727], [4.87, 9.428, 18.161], [1.642, 1.783, 23.372], [3.164, 8.585, 15.302], [5.142, 4.597, 23.416], [3.566, 1.791, 19.329], [5.425, 5.878, 19.234], [7.126, 8.102, 15.116], [1.642, 3.152, 21.896], [-0.106, 6.994, 21.406], [3.395, 6.995, 21.406], [1.647, 9.84, 23.417], [8.633, 2.969, 19.865], [8.647, 7.036, 23.363], [6.956, 3.231, 17.595], [1.657, 8.068, 19.782], [-0.106, 1.742, 21.414], [1.4, 5.577, 19.313], [2.638, 4.942, 14.111], [8.642, 3.154, 21.895], [3.416, 6.705, 19.286], [3.391, 1.743, 21.414], [5.147, 8.406, 21.887], [1.147, 7.437, 15.108], [3.396, 0.49, 22.997], [3.399, 9.522, 21.603], [1.683, 2.744, 19.734], [6.986, 1.998, 19.186], [-0.106, 4.269, 21.604], [6.666, 2.714, 13.988], [3.106, 1.242, 15.819], [5.435, 0.726, 18.85], [3.025, 4.284, 11.302], [7.817, 10.047, 16.409], [1.771, 1.674, 14.218], [3.257, 9.633, 13.728], [3.503, 0.987, 12.664], [0.292, 10.48, 18.872], [0.684, 4.966, 16.484], [9.0, 4.227, 16.842], [9.536, 9.14, 15.417], [7.625, 0.888, 14.736], [10.328, 1.802, 13.291], [6.73, 8.65, 17.884], [0.51, 5.277, 14.152], [5.263, 4.387, 12.571], [8.204, 8.594, 13.134], [6.881, 5.416, 14.514], [4.978, 4.119, 15.831], [1.823, 9.845, 16.255]]}, "run_times": ["melt and quench of 2 cells with the learned potential PET-MAD, 64 runs (165 atoms): 2,091 to 6,829 s each on 4 vCPUs (AMD EPYC, Intel Xeon).", "r²SCAN relaxation in VASP, 128 runs (165 atoms): 1,042 to 4,880 s each on 16 vCPUs (AMD EPYC, Intel Xeon).", "HSE06 single point in VASP, 4 runs (165 atoms): 1,781 to 2,546 s each on 16 vCPUs (AMD EPYC)."]}